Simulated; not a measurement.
{"formula": "C4H5LiO6", "space_group": "P2_1", "property": "Bader charges", "method": {"name": "r²SCAN+rVV10, with Bader's analysis of the density", "program": "our DFT code", "known_error": "In our tests on over 100 crystals, our DFT code's and VASP's mean charges of an element differed by 0.01 e in the median, and by about 0.3 e at most, in perchlorates, where our DFT code's match a calculation with all the electrons."}, "notes": ["Sites are numbered by element in the order of the structure's list, and are given only where an element's atoms differ by 0.05 e or more.", "A Bader charge is not an oxidation state: in a salt it's usually smaller, and in an alloy it also counts how the atoms share the space.", "Our own script averages the atoms' charges, and gives any maximum of the density on a bond between two like atoms of a non-metal or metalloid to those atoms.", "The remaining notes are on the crystal's structure and ground state.", "The gap in r²SCAN+rVV10 is typically 20 to 30% too narrow, by our tests."], "structure": {"cell": {"a": 5.027, "b": 8.22, "c": 7.407, "beta": 107.7}, "sites": [["Li", "2a", 0.0507, 0, 0.1601], ["H", "2a", 0.0974, 0.2969, 0.1384], ["H", "2a", 0.1414, 0.1765, 0.8701], ["H", "2a", 0.339, 0.7375, 0.6961], ["H", "2a", 0.3904, 0.3762, 0.6383], ["H", "2a", 0.4231, 0.031, 0.7412], ["C", "2a", 0.0151, 0.3651, 0.4764], ["C", "2a", 0.1737, 0.8143, 0.7177], ["C", "2a", 0.3021, 0.9704, 0.8224], ["C", "2a", 0.4992, 0.9221, 0.0161], ["O", "2a", 0.037, 0.7264, 0.8263], ["O", "2a", 0.0756, 0.065, 0.8373], ["O", "2a", 0.0852, 0.9346, 0.414], ["O", "2a", 0.2705, 0.3585, 0.9807], ["O", "2a", 0.2801, 0.3319, 0.5095], ["O", "2a", 0.4227, 0.9458, 0.1601]], "relaxed_in": "r²SCAN+rVV10", "starting_structure": "a measured one from the Crystallography Open Database"}, "values": {"mean_charges_e": {"Li": 0.91, "H": 0.42, "C": 1.13, "O": -1.26}, "charges_of_unlike_sites_e": {"H1": 0.64, "H2": 0.63, "H3": 0.1, "H4": 0.66, "H5": 0.09, "C1": 1.71, "C2": 0.56, "C3": 0.53, "C4": 1.72, "O1": -1.23, "O2": -1.2, "O3": -1.29, "O4": -1.32, "O5": -1.22, "O6": -1.3}, "mean_basin_volumes_Å3": {"Li": 3.0, "H": 3.6, "C": 5.5, "O": 16.4}}, "ground_state": {"method": "r²SCAN+rVV10", "program": "our DFT code", "energy_above_hull_meV_per_atom": 132, "magnetic_order": "none"}, "notes_on_the_results": {"notes": ["The basins leave out 3% of the cell, where the density is under 0.001 electrons per bohr³."]}, "run_times": {"this_property": ["Our DFT code, r²SCAN+rVV10 single point with Bader charges (32 atoms, 144 k-points): 26 s on 16 vCPUs (AMD EPYC)."]}}